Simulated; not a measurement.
{"property": "capture of carriers at a defect's level", "host": "monoclinic HfO₂", "formula": "HfO2", "space_group": "P2_1/c", "defect": "In on a site of Hf next to Nb on a site of Hf", "symbol": "In_Hf–Nb_Hf", "level": "(0/-1)", "series": ["Capture at the levels of In_Hf–Nb_Hf in monoclinic HfO₂", "Capture at the (0/-1) level of In_Hf in monoclinic HfO₂, alone and with a neighbouring defect", "Capture at the (0/-1) level of Nb_Hf in monoclinic HfO₂, alone and with a neighbouring defect"], "method": "Every value is calculated by DFT, and not measured, in our plane-wave PAW DFT code. Each is under its method's name: the screened hybrid HSE06; DD-r²SCAN, which is r²SCAN with a share of 1/ε∞ = 0.22 of unscreened exact exchange; the middle-range hybrid HISS; or plain r²SCAN, whose gap is too narrow. The cell has 144 sites, on r²SCAN's lattice, with one mean-value k-point and smooth cutoffs centred on 510 eV (HSE06 and HISS) and 540 eV (DD-r²SCAN and r²SCAN). Each charge's start came from a search of many sites, shapes and spins in r²SCAN and HSE06, on an earlier build. HSE06 relaxed those starts. To find two states that a downhill path joins, one charge's structure is then given the other charge and relaxed. Each method relaxed both states at those spins, and followed each along the line through the minima, with closed shells kept unpolarised. Lower electronic states were searched for at both minima's structures, and not at the other points. The points take a looser SCF tolerance than the default, which moved a test's energy by under 0.2 meV. Where the carrier leaves its orbital on the defect, the difference of the two curves is extended as a straight line. Levels have Kumagai and Oba's correction (Phys. Rev. B 89, 195205), and count from that method's own band edges. The ions beyond the cell are added, as a second vibration that a point charge displaces, to the relaxation energies, Huang–Rhys factors, light, barriers and cross-sections. Cross-sections follow Alkauskas, Yan and Van de Walle (Phys. Rev. B 90, 075202), on each method's anharmonic curves. All take HSE06's electron–phonon coupling with the bands within 26 meV of the edge, uncorrected for the cell's charge, and a point charge's Sommerfeld factor at HSE06's harmonic mean mass. That analysis is by our own code. There is no spin–orbit coupling, dispersion term, vibrational entropy or narrowing of the gap by vibrations.", "lab_check": {"result": "This kind missed most of the marks that were set before it was compared with measurements. Only its levels passed. The figures are HSE06's, mostly for Si, Ge and GaN, and no gate oxide or silicon nitride was checked.", "levels": "Passed in HSE06 and DD-r²SCAN, and missed in the other two. 55 of 57 were found, and missed by 0.13 eV on average (10% of the gap), and by up to 0.67. DD-r²SCAN's missed by 0.13, HISS's by 0.18 and r²SCAN's by 0.28. Differences within a host missed by 0.14 eV, which is 90% of their mean size, though those over 0.2 eV had the right sign in 93% of pairs. The only three in oxides (Ga₂O₃ and ZnO) were all about 0.4 eV too shallow (34 to 71% of their depth). HSE06's gaps of GaN and AlN are 8% too narrow, and the other hybrids' 5 to 16% too wide. Oxides' gaps may be further off.", "relaxation_energies": "Missed. 20 were too large by 0.17 eV on average (53% of the measured mean), as an offset and not a factor, and the other hybrids' were larger still. In GaN about 0.07 eV of that comes from how the measured ones are defined. Changes within a host were good to 28%, and those over 0.1 eV had the right sign in 96% of pairs. Ten phonon energies were 37% too low, largely as they leave out the ions beyond the cell.", "light": "Missed. All 16 energies were too low, by 0.45 eV on average (17%; DD-r²SCAN's missed by 12% and HISS's by 11%) and by up to 1.3 in ZnO, though changes over 0.2 eV within a host all had the right sign. Ten widths in GaN were within 11% on average, but their order was unreliable.", "cross_sections": "Missed badly. 30 of 44 got a value. The 16 that release under three times their relaxation energy were off by a median factor of 10, and by up to 10⁵. The other 14 were off by a median factor of about 6,000, and by up to 10¹⁰ or more, nearly all too low, as were all 7 at attractive centres.", "barriers": "Missed. The cross-sections' own had a value for only 11, which missed by 0.02 eV on average, or as much as their size. Of the 16 classical barriers on the curves, 8 were under 0.1 eV, and the rest were 0.12 to 2.3 eV. So a high barrier or a small cross-section here doesn't show that the real capture is slow."}, "known_error": "A random sample, of 69 levels of 25 defects, was repeated in HSE06 in a cell about twice as large, at one k-point. In gaps over 2 eV the levels moved by 0.3% of the gap on average, the relaxation energies by 1.5% of their mean and the barriers by 5% of theirs. In narrower gaps those were 1.3%, 7% and 27%, the last mostly in a few cases. Cross-sections typically moved under twofold, but at worst by over 10⁵ (in Ge). By the later, fuller set of those repeats, about one in nine distances between the minima, and one in seven Huang–Rhys factors, moved by 10% or more. Searching 26 crossings in all coordinates changed their barriers by about 20% of their mean, and lowered 5 by over 0.1 eV. In a small cell, VASP's HSE06 repeated 172 sums of the two relaxation energies to 0.3% of their mean in the wider gaps, and to 0.5% in the narrower. In one more it ended in another electronic state, and was 55% higher. A barrier that rests on an extended curve is rough. Searching 61 defects again, with three times the random moves, found a lower state at 7 of their 183 stable charges (4%).", "definitions": "Q is the mass-weighted distance along the straight line from the higher charge's minimum (x = 0) to the lower's (x = 1). A charge's relaxation energy is its energy at the other's structure above its own minimum. Its phonon energy is from the cell's curvature along Q about that minimum, and its Huang–Rhys factor counts the phonons in its relaxation. A barrier on the curves is the least classical energy at which the two states meet, with the carrier at its band's edge. Tunnelling or a crossing off the line can make a real activation energy far lower, and a repulsive centre's field adds to it. Marcus's is (released − λ)²/4λ, for the mean relaxation energy λ, where the two are within twofold. A capture is inverted if it releases more than the final charge's relaxation energy. Light's energies are vertical ones, between the level and that band's edge. They're given where they lie in the gap and both charges keep the carrier on the defect, and don't show that it glows. A width is at half height, for a Gaussian. It takes one vibration along the line for all those in the cell, and so is narrower than they would give wherever soft and stiff ones both take part. A cross-section is for direct capture by many phonons alone, into one final structure, and is the coefficient over √(3kT/m), with the density-of-states mass. It leaves out capture through excited or hydrogen-like states, other vibrations, Auger capture and light, so a real one can be far larger. The carrier is taken to be in its band, though many oxides trap holes by themselves. A host's atom between the sites, with an empty site beside it, has sometimes just swung aside by about 1 Å, with its bonds whole. A small v is a vacancy.", "notes_with_values_in_HSE06_unless_they_name_another_method": ["In this host HSE06 traps a hole with no defect, about 0.11 eV from its band's edge. So a defect binds one only by as much as its level is deeper than that."], "band_gap_eV": {"HSE06": 5.72, "DD-r²SCAN": 6.58, "HISS": 6.58, "r²SCAN": 4.59}, "level_above_valence_band_eV": {"HSE06": 4.01, "DD-r²SCAN": 4.37, "HISS": 4.39, "r²SCAN": 3.38}, "distance_between_the_minima_u½Å": {"HSE06": 1.33, "DD-r²SCAN": 1.34, "HISS": 1.33, "r²SCAN": 1.31}, "longest_move_of_an_atom_Å": {"HSE06": 0.1, "DD-r²SCAN": 0.11, "HISS": 0.1, "r²SCAN": 0.1}, "part_of_each_relaxation_energy_from_ions_beyond_the_cell_eV": 0.28, "states": [{"charge": 0, "net_spin_μB": 0, "structure_in_HSE06": "One In lies on a 7-fold site of Hf, with 7 O at 2.10 to 2.36 Å. One Nb lies on a 7-fold site of Hf, with 7 O at 1.86 to 2.26 Å. Those two atoms are 3.86 Å apart.", "relaxation_energy_eV": {"HSE06": 0.92, "DD-r²SCAN": 0.95, "HISS": 1.0, "r²SCAN": 0.84}, "phonon_energy_meV": {"HSE06": 56, "DD-r²SCAN": 57, "HISS": 60, "r²SCAN": 53}, "Huang_Rhys_factor": {"HSE06": 15.0, "DD-r²SCAN": 15.0, "HISS": 15.0, "r²SCAN": 14.0}}, {"charge": -1, "net_spin_μB": 1, "structure_in_HSE06": "One In lies on a 7-fold site of Hf, with 7 O at 2.11 to 2.39 Å. One Nb lies on a 7-fold site of Hf, with 7 O at 1.94 to 2.27 Å. Those two atoms are 3.84 Å apart.", "relaxation_energy_eV": {"HSE06": 0.93, "DD-r²SCAN": 0.97, "HISS": 1.02, "r²SCAN": 0.83}, "phonon_energy_meV": {"HSE06": 55, "DD-r²SCAN": 56, "HISS": 58, "r²SCAN": 52}, "Huang_Rhys_factor": {"HSE06": 15.0, "DD-r²SCAN": 16.0, "HISS": 16.0, "r²SCAN": 14.0}}], "electron_capture": {"reaction": "In_Hf–Nb_Hf(0) + e⁻ → In_Hf–Nb_Hf(-1)", "centre": "neutral", "energy_released_eV": {"HSE06": 1.71, "DD-r²SCAN": 2.21, "HISS": 2.19, "r²SCAN": 1.21}, "barrier_rests_on_an_extended_curve_in": "r²SCAN", "barrier_on_the_curves_eV": {"r²SCAN": 0.05}, "Marcus's_barrier_eV": {"HSE06": 0.17, "DD-r²SCAN": 0.4, "HISS": 0.34, "r²SCAN": 0.04}, "emitted_light_eV": {"HSE06": 0.78, "DD-r²SCAN": 1.24, "HISS": 1.16, "r²SCAN": 0.38}, "its_width_at_0_K_eV": {"HSE06": 0.57, "DD-r²SCAN": 0.59, "HISS": 0.61}, "absorbed_light_that_frees_the_carrier_eV": {"HSE06": 2.63, "DD-r²SCAN": 3.16, "HISS": 3.19, "r²SCAN": 2.05}, "direct_multiphonon_cross_section_at_300_K_cm²": {"HSE06": 5.2e-16, "DD-r²SCAN": 7.4e-18, "HISS": 2.6e-17, "r²SCAN": 6.1e-15}, "its_range_among_the_hybrids_in_decades": 1.8, "in_HSE06": {"coupling_eV_per_u½Å": 0.055, "coupling_taken_at": "In_Hf–Nb_Hf(-1)", "Sommerfeld_factor_at_300_K": 1.0, "coefficient_at_300_K_cm³_per_s": 4.9e-09, "cross_section_cm²": {"150 K": 4.9e-16, "450 K": 7.1e-16}, "its_activation_energy_near_300_K_eV": 0.01}}, "hole_capture": {"reaction": "In_Hf–Nb_Hf(-1) + h⁺ → In_Hf–Nb_Hf(0)", "centre": "attractive", "energy_released_eV": {"HSE06": 4.01, "DD-r²SCAN": 4.37, "HISS": 4.39, "r²SCAN": 3.38}, "barrier_on_the_curves_eV": {"HSE06": "over 2.5", "DD-r²SCAN": "over 2.5", "HISS": "over 2.5"}, "Marcus's_barrier_eV": {"HSE06": "over 2.5", "DD-r²SCAN": "over 2.5", "HISS": "over 2.5", "r²SCAN": 1.94}, "emitted_light_eV": {"HSE06": 3.09, "DD-r²SCAN": 3.42, "HISS": 3.39, "r²SCAN": 2.54}, "its_width_at_0_K_eV": {"HSE06": 0.56, "DD-r²SCAN": 0.57, "HISS": 0.59, "r²SCAN": 0.54}, "absorbed_light_that_frees_the_carrier_eV": {"HSE06": 4.94, "DD-r²SCAN": 5.34, "HISS": 5.41, "r²SCAN": 4.21}, "doubts_on_the_cross_section": "In HSE06 the capture releases over three times its relaxation energy, where one vibration gives far too little, and other routes usually take over. The coupling along the line is very weak, as it is where symmetry forbids it, so other vibrations, or a band just past the edge, may carry the capture. An attractive centre often captures much faster through its hydrogen-like states.", "direct_multiphonon_cross_section_at_300_K_cm²": {"HSE06": "under 1e-24", "DD-r²SCAN": "under 1e-24", "HISS": "under 1e-24", "r²SCAN": "under 1e-24"}, "in_HSE06": {"coupling_eV_per_u½Å": 0.0014, "coupling_taken_at": "In_Hf–Nb_Hf(0)", "Sommerfeld_factor_at_300_K": 15.0}}, "agreement_between_methods": {"the_level_lies": {"in the gap's upper half": "HSE06, DD-r²SCAN, HISS and r²SCAN"}, "the_lower_barrier_on_the_curves_is": {"the electron's": "HSE06, DD-r²SCAN, HISS and r²SCAN"}, "the_electron's_capture_is": {"inverted": "HSE06, DD-r²SCAN, HISS and r²SCAN"}, "the_hole's_capture_is": {"inverted": "HSE06, DD-r²SCAN, HISS and r²SCAN"}, "range_of_λ_among_the_hybrids_as_percent_of_its_mean": 9}, "atoms_in_HSE06": {"orbital_that_takes_the_carrier": "By Löwdin's projections at x = 0.5 and one k-point, which can make like atoms differ, it has 74% on Nb1 (mostly d), and 1% on the half of the atoms that is furthest from the defect.", "bonds_and_near_distances_that_change_most_Å_from_0_to_-1": ["O3–Nb1 2.044 → 2.155", "O3–Hf3 2.331 → 2.224", "Hf1–O1 2.191 → 2.107", "O2–Nb1 1.961 → 2.039", "O1–Nb1 1.863 → 1.942", "Hf2–O2 2.117 → 2.044"], "columns": "atom | place at x = 0, in Å from the defect's middle | move to x = 1, in Å | moments at x = 0 and 1, in μB | Bader charges likewise", "nearest_atoms": ["In1 | -1.44 1.26 0.21 | 0.03 -0.01 0.00 | 0.00 0.01 | 2.05 2.05", "Nb1 | 1.44 -1.26 -0.21 | 0.01 0.00 -0.03 | 0.00 0.77 | 2.94 2.55", "O1 | 0.38 0.10 0.47 | 0.02 0.08 0.04 | 0.00 0.02 | -1.23 -1.28", "O2 | -0.17 -2.35 -0.49 | -0.04 -0.06 -0.03 | 0.00 0.02 | -1.30 -1.33", "O3 | 2.07 -2.69 1.11 | 0.00 -0.07 0.07 | 0.00 0.03 | -1.36 -1.39", "O4 | 2.96 -0.22 -1.15 | 0.05 0.04 -0.06 | 0.00 0.02 | -1.36 -1.38", "O5 | 0.74 -0.66 -2.07 | -0.01 0.02 -0.03 | 0.00 0.01 | -1.32 -1.33", "O6 | -0.25 2.82 -0.55 | -0.01 0.03 0.01 | 0.00 0.00 | -1.34 -1.34", "O7 | -2.10 -0.19 -1.23 | -0.01 0.00 0.00 | 0.00 0.00 | -1.38 -1.38", "O8 | -0.66 1.95 2.14 | -0.01 0.01 0.03 | 0.00 0.00 | -1.34 -1.35", "O9 | 2.60 -0.26 1.39 | 0.03 0.01 0.01 | 0.00 0.01 | -1.38 -1.39", "O10 | -3.05 2.44 1.22 | 0.01 -0.01 -0.01 | 0.00 0.00 | -1.40 -1.40", "O11 | 2.52 -2.83 -1.44 | 0.02 -0.02 -0.01 | 0.00 0.01 | -1.39 -1.40", "O12 | -2.56 -0.29 1.42 | -0.01 -0.01 0.00 | 0.00 0.00 | -1.39 -1.39", "Hf1 | 1.03 0.88 2.41 | -0.01 -0.01 -0.02 | 0.00 0.01 | 2.77 2.76", "Hf2 | -1.44 -3.89 0.22 | 0.01 0.01 -0.01 | 0.00 0.01 | 2.78 2.76", "Hf3 | 1.00 -4.32 2.39 | 0.01 0.01 0.00 | 0.00 0.01 | 2.77 2.77"]}, "curves_in_HSE06": {"columns": "x | Q in u½Å | the cell's energy in eV above its own minimum, of In_Hf–Nb_Hf(0) | of In_Hf–Nb_Hf(-1). Brackets mark a point that the curve leaves out, as one charge's electrons are changing their state there or before it, and a dash one that wasn't obtained.", "points": ["-1.88 | -2.51 | 2.614 | –", "-1.41 | -1.87 | 1.412 | –", "-0.94 | -1.25 | 0.610 | (2.348)", "-0.46 | -0.62 | 0.146 | 1.381", "0.00 | 0.00 | 0.000 | 0.643", "0.25 | 0.33 | 0.041 | 0.360", "0.50 | 0.67 | 0.162 | 0.159", "0.75 | 1.00 | 0.360 | 0.040", "1.00 | 1.33 | 0.634 | 0.000", "1.47 | 1.95 | 1.344 | 0.138", "1.98 | 2.63 | 2.399 | 0.597", "2.50 | 3.33 | 3.778 | 1.398", "3.05 | 4.07 | 5.546 | 2.600"]}, "host_crystal": {"primitive_cell_Å": ["5.1136 0.0000 -0.0068", "0.0000 5.1816 0.0000", "-0.8647 0.0000 5.2237"], "supercell_matrix": [[-1, 2, -1], [1, 2, 1], [2, -1, -1]], "nearest_image_Å": 12.4, "means_over_directions_in_r²SCAN": {"optical_permittivity": 4.55, "static_permittivity": 17.6, "mean_longitudinal_optical_phonon_meV": 83}, "masses_of_one_band_and_valley_in_HSE06": {"electron": {"density_of_states": 1.6, "harmonic_mean": 1.3}, "hole": {"density_of_states": 3.1, "harmonic_mean": 2.7}}}, "run_times": ["HSE06 relaxation and search for lower electronic states in our DFT code, 3 runs (144 atoms): 29 to 43 s each on one H100.", "HSE06 in our DFT code: both charges' relaxations, the points of both curves, and the searches for lower electronic states (144 atoms): 250 s on one H100.", "HSE06 relaxation of the perfect supercell, and band edges in the primitive cell, in our DFT code (144 atoms): 19 s on one H200.", "HSE06 electron–phonon couplings with the band edges in our DFT code (144 atoms): 196 s on one H100.", "DD-r²SCAN in our DFT code: both charges' relaxations, the points of both curves, and the searches for lower electronic states (144 atoms): 388 s on one H100.", "DD-r²SCAN relaxation of the perfect supercell, and band edges in the primitive cell, in our DFT code (144 atoms): 17 s on one H200.", "HISS in our DFT code: both charges' relaxations, the points of both curves, and the searches for lower electronic states (144 atoms): 379 s on one H100.", "HISS relaxation of the perfect supercell, and band edges in the primitive cell, in our DFT code (144 atoms): 49 s on one H200.", "r²SCAN in our DFT code: both charges' relaxations, the points of both curves, and the searches for lower electronic states (144 atoms): 1,418 s on 32 vCPUs (AMD EPYC 9755).", "r²SCAN relaxation of the perfect supercell, and band edges in the primitive cell, in our DFT code (144 atoms): 20 s on 32 vCPUs (AMD EPYC)."]}